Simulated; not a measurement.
{"formula": "CaCuP2O7", "space_group": "P2_1/c", "property": "the electronic and static permittivities, Born charges and optical vibrations at Γ", "method": {"name": "the dielectric response, starting from the crystal as relaxed in PBE+D3", "program": "our DFT code", "run_in": "PBE+D3", "as_run": ["Our DFT code calculated the response to a field and the vibrations at Γ by perturbation theory in PBE+D3, for the relaxed crystal, in its magnetic order."], "by_quantity": ["birefringence: PBE+D3, of the electrons alone, at long wavelengths; in size", "refractive index: PBE+D3, of the electrons alone, at long wavelengths"], "in_general": "Perturbation theory gives the electronic permittivity and, except in most magnets, the Born charges. Where it can't take the ground state's functional, another stands in. Harmonic vibrations give the ions' part. Against measurements, r²SCAN's electronic permittivity was typically 5% off (HSE06's 2%), at worst 31% high or 66% low, and the top frequency 3%. Across 120 crystals, r²SCAN's static permittivity was typically 4% off below 20, and 21% above. Our DFT code gives the electrons' response and force constants. A repeat uses VASP. Our own scripts take slopes where runs give only forces or Berry phases, impose symmetry and sum rules, find the modes, and apply Gonze and Lee's formulas.", "caveats": ["In our tests r²SCAN's ε∞ was 7% above measurement in GaAs, but 29% in Cu₂O, whose band edge has d states."]}, "notes": ["Our DFT code calculated the response to a field and the vibrations at Γ by perturbation theory in PBE+D3, for the relaxed crystal, in its magnetic order."], "caution": "Some of these results are doubtful; see the notes after them.", "values": {"electronic_permittivity": 3.59, "static_permittivity": 8.8, "refractive_index": 1.893, "birefringence": 0.198, "lowest_optical_vibration_at_Γ_in_cm⁻¹": 74, "highest_vibration_at_Γ_without_the_longitudinal_shift_in_cm⁻¹": 1159, "highest_vibration_at_Γ_with_the_longitudinal_shift_in_cm⁻¹": 1173}, "structure": {"cell": {"a": 5.249, "b": 8.063, "c": 13.268, "beta": 112.02}, "sites": [["Ca", "4e", 0.0097, 0.1799, 0.2228], ["Cu", "4e", 0.3173, 0.64, 0.6107], ["P", "4e", 0.3256, 0.2006, 0.0141], ["P", "4e", 0.4059, 0.0275, 0.6627], ["O", "4e", 0.117, 0.1807, 0.8996], ["O", "4e", 0.1704, 0.0408, 0.7029], ["O", "4e", 0.2506, 0.103, 0.0999], ["O", "4e", 0.3032, 0.1046, 0.542], ["O", "4e", 0.3356, 0.6258, 0.7672], ["O", "4e", 0.3705, 0.666, 0.4696], ["O", "4e", 0.5012, 0.6493, 0.1543]], "relaxed_in": "PBE+D3", "starting_structure": "a measured one from the Crystallography Open Database"}, "notes_on_the_results": {"notes": ["Electronic permittivity ε∞, with the ions held: 3.85 along b, and from 3.12 to 3.79 in the plane of a and c, with a mean of 3.59. Well below the gap and above the vibrations, the mean gives a refractive index of 1.893, and the birefringence is 0.198. In PBE+D3, whose gaps are usually too narrow, the least direct gap is only 0.89 eV, so the index and the figures that follow from it may be too large. In our tests r²SCAN's ε∞ was 7% above measurement in GaAs, but 29% in Cu₂O, whose band edge has d states.", "Born charges in e, as means over directions, with their range over an element's sites: Ca +2.63, Cu +1.97, P +3.59 to +3.71, O −1.87 to −1.60.", "Static permittivity, with the ions free and the cell held: 9.42 along b, and from 8.10 to 8.97 in the plane of a and c, with a mean of 8.83. Of the 5.25 that the ions add to the mean, 0.98 comes from the vibration at 176 cm⁻¹ (kinetic energy 58% Ca and 31% O). The lowest vibration that adds 0.1 or more is at 111 cm⁻¹ (44% Ca, 41% O and 11% Cu), and adds 0.27. The polar vibrations' mean frequency, weighted by what each adds and taken over inverse squares, is 202 cm⁻¹.", "Optical vibrations at Γ, without the longitudinal shift, run from 74 to 1159 cm⁻¹, and number 129. The lowest one's kinetic energy is 38% O, 25% Cu, 18% Ca and 18% P, and the highest one's 57% O and 43% P. With the field that a long polar wave brings, the highest frequency in any direction is 1173 cm⁻¹."], "on_the_method": {"caveats": ["In PBE+D3, whose gaps are usually too narrow, the least direct gap is only 0.89 eV, so the index and the figures that follow from it may be too large."]}}, "run_times": {"this_calculation": ["Our DFT code, PBE+D3 DFPT Γ-point phonons, permittivity and Born charges with their ground state (44 atoms, 48 k-points, 192-point k-mesh for the field's response in a reduced basis, spin-polarised): 1.7 h on 32 vCPUs (AMD EPYC)."]}}